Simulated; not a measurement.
{"formula": "HfCo4Zn8", "space_group": "I4/mmm", "property": "magnetocrystalline anisotropy and orbital moments", "method": {"name": "r²SCAN with spin–orbit coupling, in the projected form, by second variation, summed by tetrahedra, without the spins' canting", "program": "dft", "known_error": "On 20 ferromagnetic metals in our tests, given their measured structures and orders, it had the measured easy direction for 16 and the anisotropy constant within a factor of two for 10, but another order can reverse its sign. r²SCAN has no unique form for spins that can tilt. On 60 random magnets with small cells, in the DFT code but with smearing, older PAW data and coarser k-meshes, the spin–orbit part in its multicollinear form, which we trust less, differed from the projected form's by a median of 21%, and had the other sign for 6."}, "notes": ["The anisotropy field is 2K/M, the magnetic hardness is √(K/μ₀M²), and the bound on the energy product is for a coercivity as large as that field.", "With so heavy an element, second variation can be a third off a self-consistent result.", "The anisotropy is for 0 K, and includes the dipolar energy. We haven't tested the orbital moments against measurements.", "The remaining notes are on the crystal's structure and ground state.", "r²SCAN puts the magnetic metals Cr, Fe and Co too low in energy beside many of their compounds, so one that has been made can seem unstable, most of all where that element is among its competing phases.", "r²SCAN can give a metal moments that are too large, or that the real one lacks, and can choose the wrong order."], "values": {"anisotropy_constant_MJ_per_m3": 0.5, "anisotropy_energy_meV_per_magnetic_atom": 0.14, "easy_axis": "c", "direction_is_clear_of_the_k_point_error": true, "anisotropy_field_T": 3.3, "magnetic_hardness_parameter": 2.06, "bound_on_the_energy_product_kJ_per_m3": 29, "spin_magnetisation_T": 0.38, "orbital_moments_μB": {"spins along c": {"Hf": -0.016, "Co": 0.075}, "spins along a": {"Hf": -0.02, "Co": 0.077}}}, "structure": {"cell": {"a": 8.478, "c": 4.851}, "sites": [["Hf", "2a", 0, 0, 0], ["Co", "8f", 0.25, 0.25, 0.25], ["Zn", "8i", 0.3385, 0, 0], ["Zn", "8j", 0.2819, 0.5, 0]], "relaxed_in": "r²SCAN", "starting_structure": "a calculated one from the Alexandria database"}, "ground_state": {"method": "r²SCAN", "program": "dft", "energy_above_hull_meV_per_atom": 25, "magnetic_order": "ferromagnetic"}, "notes_on_the_results": {"notes": ["Spin–orbit coupling is added to the collinear state by second variation. In r²SCAN the spin moments within atomic spheres are Hf 0.09, Co 1.52 μB.", "The easy axis is c. Spins at right angles to it, along a, cost 0.136 meV per magnetic atom more, so K = 0.50 MJ/m³, to within about 0.04 from the k-points and how they are summed.", "In meV per magnetic atom, the energy along a less that along c is made of +0.108 from spin–orbit coupling in second variation with smearing, +0.009 from removing the smearing and +0.020 from the dipolar fields between the atoms (without a sample's shape). Half the change in each element's spin–orbit energy is Hf +0.055, Co +0.038, Zn +0.012. That splits what two elements cause together equally between them, and would add up to the first part if second order were exact.", "Orbital moments are means over a site's atoms, projected on orthogonalised (Löwdin) atomic orbitals, in second variation, and positive where parallel to the atom's spin.", "The dipolar part is summed over the spin density of the run without spin–orbit coupling. It leaves out each atom's field on itself, taking an atom to be all the points that lie nearest to it. With touching spheres as the atoms, it would be +0.019 meV per magnetic atom, in place of +0.020.", "In its projected form, r²SCAN sees the spin density only along the direction that is being tested, so a tilt of the spins away from that direction has no exchange field. Symmetry lets the spins cant when they lie along some of these directions. The projected form leaves out the energy of that canting, which can exceed the whole anisotropy, and reverse its sign.", "The finest k-mesh has 2,880 points. The directions' energies are summed on it by tetrahedra, which have no smearing but converge more slowly with the k-mesh. The density, the spin and orbital moments and the elements' shares have a Gaussian smearing of 0.1 eV. The PAW data and the cutoff, of 561 eV, are the defaults of the DFT code."]}, "run_times": {"this_property": ["r²SCAN single point (13 atoms, 360 k-points, spin-polarised): 22 s on 4 vCPUs (Intel Xeon).", "NumPy and SciPy, dipolar sum over the spin density: 5 s on 4 vCPUs (Intel Xeon).", "r²SCAN single point with force-theorem magnetic anisotropy, continued from the converged state (13 atoms, 360 k-points, 2,880-point k-mesh for the non-self-consistent bands, spin-polarised): 5.2 min on 4 vCPUs (Intel Xeon).", "Together these used 23 vCPU-minutes."]}}